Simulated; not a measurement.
{"formula": "KLi3Fe(C2O4)3", "space_group": "C2/c", "property": "lattice thermal conductivity", "of": {"temperature_K": 600}, "method": {"name": "the phonons' Boltzmann equation with three-phonon, four-phonon and isotope scattering but none by spins, and wave-like tunnelling between branches, on forces from r²SCAN+U", "program": "The DFT code, phono3py 4.13 and FourPhonon 1.3, with our own scripts for the force constants", "known_error": "In our tests near 300 K, some in PBEsol, crystals that were too anharmonic for this method or had imaginary modes came out at 0.3 to 4 times the measured value."}, "notes": ["The crystal is taken as perfectly ordered, and any mixing of its elements on one kind of site, as in a solid solution, would usually lower the conductivity, and greatly if their masses differ widely.", "The forces are those of the ferromagnetic state that was calculated, at 0 K. Heat that the spins carry is left out, and so is their scattering of phonons. That scattering would lower the lattice's part, above all where the spins are disordered. In our test at 300 K, MnF₂, MnO and MnTe, and NiO and Fe₂O₃ with a U, came out at 0.7 to 1.4 times their measured conductivities, but Cr₂O₃ at 3.4 times.", "An element's sites are numbered in the order in which the structure lists them.", "Wavevectors q are in the reciprocal axes of the conventional cell.", "The remaining notes are on the crystal's structure and ground state.", "The crystal's structure is within 0.1 Å of space group R-3c.", "In our tests on oxides, the gap in r²SCAN with a U missed measured ones by 0.5 eV on average, and was about as often too wide as too narrow.", "r²SCAN+U can choose the wrong magnetic order, or give one to a crystal that really has none.", "With a U, an order of the d orbitals can distort a crystal far more than it really does."], "caution": "Some of these results are doubtful; see the notes after them.", "structure": {"cell": {"a": 11.989, "b": 11.358, "c": 8.3, "beta": 94.59}, "sites": [["K", "4c", 0.25, 0.25, 0], ["Li", "4e", 0, 0.7216, 0.25], ["Li", "8f", 0.2342, 0.0144, 0.719], ["Fe", "4e", 0, 0.2506, 0.25], ["C", "8f", 0.0645, 0.4951, 0.2568], ["C", "8f", 0.0918, 0.1628, 0.5577], ["C", "8f", 0.1501, 0.0927, 0.4292], ["O", "8f", 0.0129, 0.2307, 0.5074], ["O", "8f", 0.1118, 0.3958, 0.2484], ["O", "8f", 0.1142, 0.4091, 0.7749], ["O", "8f", 0.1253, 0.1486, 0.7024], ["O", "8f", 0.1295, 0.1234, 0.283], ["O", "8f", 0.2137, 0.0107, 0.4755]], "relaxed_in": "r²SCAN+U (U = 2.5 eV on Fe)", "starting_structure": "a calculated one from the Materials Cloud three-dimensional crystals database, as copied in the data set Massive Atomic Diversity"}, "values": {"conductivity_W_per_m_K": null}, "ground_state": {"method": "r²SCAN+U", "program": "dft", "energy_above_hull_meV_per_atom": 61, "magnetic_order": "ferromagnetic", "kind_of_order_is_decided_in_this_method": false}, "notes_on_the_results": {"notes": ["Those differ slightly, which adds to the error of any difference between the runs, and can by itself fail a check.", "The conductivity isn't settled, since the calculation gives its phonons a mean width of 19.3% of their frequencies, counting none as over 100%, which is too wide for the method, whose limit is 8%. That width may be the method's error, since the crystal has stiff bonds, with phonons up to 1717 cm⁻¹, and where such bonds swing, as in a molecular ion, this method can overstate four-phonon scattering. Without four-phonon scattering, whose calculated rates are unsure once they are so high, the mean width would be 7.3%. The fitted force constants give no imaginary phonon.", "The solution itself came to 0.79 W/(m K), as a mean over directions. That and the figures below may be far off, and count as no values. In our tests, crystals that were too anharmonic mostly came out at 0.4 to 0.9 times their measured conductivities, but CuI at 4 times. The force constants were fitted to the forces in 70 randomly displaced supercells, with Born charges found by perturbation theory with PBEsol+U, on the crystal as relaxed in that, with a U of 3.5 eV on Fe.", "By direction, the solution came to 0.72 W/(m K) along a, 0.85 along b and 0.78 along c, and its principal values are 0.65, 0.85 and 0.85. The lowest lies 34° from a.", "The heat capacity is 2.77 MJ/(m³ K). In displacements as large as classical thermal motion's, the cubic forces are 20% of the harmonic ones. The strongest bonds set that figure, which says little of a loosely held atom. Over all the modes, most of which carry little heat, the phonons' widths are on average 19.3% of their frequencies, and would be 7.3% without four-phonon scattering. Four-phonon collisions make 34% of the scattering of those that carry the heat.", "Half of the heat is carried by phonons below 40 cm⁻¹, and nine tenths below 153, in a spectrum that reaches 1717 and whose widest gap runs from 923 to 1336. Half is carried by free paths of over 2.1 nm, in modes that hold 0.55% of the heat capacity. Half is carried by phonons that are faster than 2.0 km/s, and half by those that live longer than 0.96 ps. These medians follow whichever modes still carry the heat, so more scattering can raise them.", "By frequency, in steps of 50 cm⁻¹ from zero, the shares of the heat are 59, 19, 11, 3, 1, 1, 0, 0 and 1%, with 4% above 450. By branch, counted from the lowest at each wavevector, the first 6 carry 17, 27, 23, 2, 1 and 1%, and the other 132 together 31%.", "These are the 8 modes with the largest shares of the heat on this mesh of 90 wavevectors, each with its number of equivalent wavevectors, its frequency, speed and lifetime, and their joint share: branch 3 at q = (1/3, 0, 0), ×2, 40 cm⁻¹, 4.1 km/s, 2.0 ps, 7.1%; branch 3 at q = (0, 0, 1/5), ×2, 37 cm⁻¹, 4.1 km/s, 1.8 ps, 5.1%; branch 3 at q = (0, 1/3, 0), ×2, 46 cm⁻¹, 4.2 km/s, 0.88 ps, 3.7%; branch 2 at q = (1/3, 0, 0), ×2, 21 cm⁻¹, 2.3 km/s, 3.1 ps, 3.4%; branch 2 at q = (0, 1/3, 0), ×2, 20 cm⁻¹, 2.4 km/s, 2.3 ps, 2.9%; branch 3 at q = (1/3, 0, −1/5), ×2, 52 cm⁻¹, 3.4 km/s, 1.3 ps, 2.7%; branch 2 at q = (0, 1/3, 1/5), ×4, 26 cm⁻¹, 2.2 km/s, 1.4 ps, 2.6%; branch 2 at q = (0, 0, 1/5), ×2, 17 cm⁻¹, 2.2 km/s, 2.8 ps, 2.4%. The modes nearest Γ also stand for the longer waves that the mesh misses, so their shares, and those of the lowest frequencies, depend on the mesh. The four-phonon rates are sampled at random, so the lifetime and share of a mode that is scattered mostly that way can be far off.", "It would be 16% higher without four-phonon scattering, the same with one isotope of each element, and the same by relaxation times. Tunnelling between modes gives 81% of it, or 0.64 W/(m K), which is left out of the shares of the heat above. Our own correction for the longest sound waves, which phono3py's mesh samples poorly, gives 4% of the conductivity. In grains of 100 nm, whose walls scatter every phonon, it is 0.78 W/(m K), or 99% as much. That includes 0.64 W/(m K) of tunnelling, which was calculated again with the walls' scattering added to the modes' widths. Of the heat in those grains, tunnelling aside, half is carried below 41 cm⁻¹ and nine tenths below 155, and the lowest three branches carry 65%. With tunnelling, the conductivity within such a grain is 0.71 W/(m K) along a, 0.85 along b and 0.77 along c. Tunnelling isn't calculated again for the mean values without four-phonon scattering and with one isotope of each element, but is held at 0.64 W/(m K).", "By the fitted force constants, the lowest optical mode at Γ is 55 cm⁻¹, with 86% of its kinetic energy on K; and the lowest mode of the waves that double the cell, at q = (1/2, 1/2, 0), is 37 cm⁻¹, moving the atoms mostly along c, with 51% of its kinetic energy on O (11% on O4 and 10% on O5), 19% on Fe and 16% on C. Under 40 cm⁻¹ the fit can be off by tens of cm⁻¹, and can hide a weak instability. A mode can be low because its atoms are heavy, so these shares needn't show which atom is held most loosely.", "At 600 K its phonons are strongly damped. Heat then also shifts their frequencies, which is left out, and can change the value by a third or more. The widths and the four-phonon share may be too high, and the conductivity too low, since the crystal has stiff bonds, with phonons up to 1717 cm⁻¹, and where such bonds swing, as in a molecular ion, this method can overstate four-phonon scattering.", "A separate calculation of its harmonic spectrum, by frozen waves, found no imaginary mode at its own wavevectors.", "The remaining notes are on the crystal's structure and ground state.", "The crystal's relaxation began in space group R-3c with 46 atoms in the primitive cell, and didn't keep that symmetry.", "The magnetic order is undecided, since the lowest states are too close to rank with confidence. The spins lie 7.0 Å or more apart and hardly couple, so they would be paramagnetic at all but the lowest temperatures."]}, "run_times": {"this_property": ["Drawing of randomly displaced supercells: 8 s on 4 vCPUs (AMD EPYC).", "r²SCAN+U single point, 71 runs (spin-polarised): from 61 s (230 atoms, 1 k-point) to 12 min (230 atoms, 4 k-points) on 16 vCPUs, summing to 3.8 h.", "r²SCAN+U single point, with its SCF unconverged, 3 runs (2 k-points, spin-polarised): from 14 min (184 atoms) to 27 min (230 atoms) on 16 vCPUs (AMD EPYC), summing to 62 min.", "r²SCAN+U single point, 3 runs (2 k-points, spin-polarised): from 49 min (184 atoms) to 73 min (230 atoms) on 32 vCPUs (AMD EPYC), summing to 2.9 h.", "PBEsol+U single point, 2 runs (46 atoms, 16 k-points, spin-polarised): 16 s each on 16 vCPUs (AMD EPYC).", "PBEsol+U search for the lowest filling of the orbitals (46 atoms, 4 k-points, spin-polarised, light settings): 2.1 min on 4 vCPUs (AMD EPYC).", "PBEsol+U relaxation, 2 runs (46 atoms, spin-polarised): 34 s (75 k-points, 2 steps) and 44 s (16 k-points, 8 steps) on 16 vCPUs (AMD EPYC).", "PBEsol+U single point with band energies, 2 runs (46 atoms, 75 k-points, spin-polarised): 42 s (bands at 16 k-points) and 48 s (bands at 53 k-points) on 16 vCPUs (AMD EPYC).", "PBEsol+U DFPT permittivity and Born charges with their ground state (46 atoms, 32 k-points, 128-point k-mesh for the field's response in a reduced basis, spin-polarised): 12 min on 16 vCPUs (AMD EPYC).", "phono3py and FourPhonon, phonon Boltzmann transport with three-phonon scattering and randomly sampled four-phonon processes, after a fit of force constants to given forces (46 atoms, 90 three-phonon q-points): 20 min on 16 vCPUs (AMD EPYC).", "Together these used 180 vCPU-hours."]}}